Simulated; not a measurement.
{"formula": "LaPd2SnSb", "space_group": "P4/nmm", "property": "relaxed structure and formation energy", "method": {"name": "r²SCAN", "program": "dft", "known_error": "On compounds other than oxides and halides in our tests, it missed measured formation enthalpies by 0.06 eV per atom and volumes by 1.6% on average. Its competing phases and elements may have used any of our builds. Put on one zero, their energies agreed within 0.13 meV per atom in nine of ten, but about one magnetic run in fifty ended in another state."}, "notes": ["A learned potential took the relaxation's first steps, and DFT finished it. No distortion of lower symmetry was looked for, except any that an order of spins or orbitals brings, so the crystal may be unstable against one.", "The values with spin–orbit coupling rest on a further run, with no atom moved. All the others leave it out.", "The hull is built from a list of measured and predicted phases of these elements, in the same method. Most of those were relaxed by a learned potential and then loosely by DFT, which in a few left the potential's cell as it was.", "In our tests the cohesive energies of 22 transition metals missed by 0.4 eV per atom on average, and a compound carries its elements' errors in proportion.", "The states at the Fermi level are averaged over about 0.1 eV.", "A label such as Pd1 counts that element's sites, in the structure's order.", "Our list of phases has no other structure of this formula, so none was compared.", "r²SCAN puts grey tin, the reference for Sn, about 0.1 eV per atom too far below white tin, the metal (against the real difference in Mehl et al., arXiv:2010.07168). So a metal's formation energy can be about 0.1 eV too high for each Sn atom, as our fit to measured intermetallics also finds, with a wide scatter. That changes its energy above the hull only where elemental Sn is a competing phase."], "values": {"formation_energy_eV_per_atom": -0.957, "energy_above_hull_meV_per_atom": 5, "cohesive_energy_eV_per_atom": 4.54, "band_gap_eV": 0.0, "states_at_fermi_level_per_eV_per_atom": 0.37, "unenhanced_sommerfeld_coefficient_mJ_per_K2_per_mol_of_atoms": 0.88, "density_g_per_cm3": 8.68, "volume_Å3_per_atom": 22.67, "magnetic_order": "none", "formation_energy_with_spin_orbit_eV_per_atom": -0.953, "band_gap_with_spin_orbit_eV": 0.0, "states_at_fermi_level_with_spin_orbit_per_eV_per_atom": 0.37, "dimensions_of_bonding": 3, "is_polar": false, "nearest_neighbours_Å": {"Pd–Sb": 2.61, "Pd–Sn": 2.69, "La–Sb": 3.43}, "neighbours": {"La": "4 Sb at 3.43 Å, 8 Pd (4 at 3.46 and 4 at 3.52 Å) and 4 Sn at 3.65 Å [1 more Sb at 4.03 Å]", "Pd1": "4 Sb at 2.69 Å, 4 Pd at 3.22 Å and 4 La at 3.46 Å", "Pd2": "1 Sb at 2.61 Å, 4 Sn at 2.69 Å and 4 La at 3.52 Å", "Sn": "4 Pd at 2.69 Å, 4 Sn at 3.22 Å and 4 La at 3.65 Å [distorted cuboctahedron]", "Sb": "5 Pd (1 at 2.61 and 4 at 2.69 Å) and 4 La at 3.43 Å [1 more La at 4.03 Å]"}, "lowest_mixture_of_other_formulas": [{"formula": "LaPdSb", "space_group": "P6_3/mmc", "share_of_atoms": 0.6, "formation_energy_eV_per_atom": -1.268, "structure_is_from": "the Materials Project"}, {"formula": "PdSn", "space_group": "Pnma", "share_of_atoms": 0.4, "formation_energy_eV_per_atom": -0.503, "structure_is_from": "the Materials Project"}], "energy_above_that_mixture_meV_per_atom": 5}, "structure": {"origin_choice": 2, "cell": {"a": 4.555, "c": 10.927}, "sites": [["La", "2c", 0.25, 0.25, 0.2386], ["Pd", "2a", 0.75, 0.25, 0], ["Pd", "2c", 0.25, 0.25, 0.6311], ["Sn", "2b", 0.75, 0.25, 0.5], ["Sb", "2c", 0.25, 0.25, 0.8695]], "relaxed_in": "r²SCAN", "before_relaxation": {"source": "a calculated one from the Open Quantum Materials Database", "space_group": "P4/nmm", "origin_choice": 2, "cell": {"a": 4.581, "c": 10.888}, "sites": [["La", "2c", 0.25, 0.25, 0.24], ["Pd", "2a", 0.75, 0.25, 0], ["Pd", "2c", 0.25, 0.25, 0.6315], ["Sn", "2b", 0.75, 0.25, 0.5], ["Sb", "2c", 0.25, 0.25, 0.8701]]}}, "notes_on_the_results": {"notes": ["The formation energy is relative to double hcp La, fcc Pd (ferromagnetic in r²SCAN, unlike the real metal; the moments lower that metal by about 10 meV per Pd atom), grey Sn and rhombohedral Sb.", "No lower state came from starting with parallel spins."]}, "run_times": {"relaxation_and_ground_state": ["The learned potential PET-MAD, first guess at the structure, which DFT may not use (10 atoms): 11 s on 4 vCPUs (AMD EPYC).", "r²SCAN single point, 5 runs (10 atoms): from 11 s (144 k-points, light settings) to 19 s (384 k-points) on 4 vCPUs (AMD EPYC), summing to 73 s.", "r²SCAN relaxation (10 atoms, 192 k-points, 4 steps): 9 s on 16 vCPUs (AMD EPYC).", "r²SCAN single point with band energies (10 atoms, 196 k-points, bands at 121 k-points): 12 s on 16 vCPUs (AMD EPYC).", "r²SCAN single point with density of states (10 atoms, 147 k-points, 1,176-point k-mesh for the density of states): 10 s on 16 vCPUs (AMD EPYC).", "r²SCAN+SOC single point with density of states (10 atoms, 147 k-points, 1,176-point k-mesh for the density of states): 40 s on 16 vCPUs (AMD EPYC).", "Together these used 25 vCPU-minutes."]}}